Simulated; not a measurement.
{"formula": "Ru2TiAl", "space_group": "P4/mmm", "property": "relaxed structure and formation energy", "method": {"name": "r²SCAN", "program": "dft", "known_error": "On alloys and other crystals with few anions or none in our tests, it missed measured formation enthalpies by 0.05 eV per atom and volumes by 1.5% on average. Its competing phases and elements may have used any of our builds. Put on one zero, their energies agreed within 0.13 meV per atom in nine of ten, but about one magnetic run in fifty ended in another state."}, "notes": ["A learned potential took the relaxation's first steps, and DFT finished it. No distortion of lower symmetry was looked for, except any that an order of spins or orbitals brings, so the crystal may be unstable against one.", "The hull is built from a list of measured and predicted phases of these elements, in the same method. Most of those were relaxed by a learned potential and then loosely by DFT, which in a few left the potential's cell as it was.", "In our tests the cohesive energies of 22 transition metals missed by 0.4 eV per atom on average, and a compound carries its elements' errors in proportion.", "The states at the Fermi level are averaged over about 0.1 eV.", "The formation energy is relative to hcp Ru, ω-Ti (lower in r²SCAN than its usual form) and fcc Al."], "caution": "Some of these results are doubtful; see the notes after them.", "structure": {"cell": {"a": 4.254, "c": 3.05}, "sites": [["Ru", "2e", 0, 0.5, 0.5], ["Ti", "1a", 0, 0, 0], ["Al", "1c", 0.5, 0.5, 0]], "relaxed_in": "r²SCAN", "before_relaxation": {"source": "a calculated one from the Open Quantum Materials Database", "space_group": "P4/mmm", "cell": {"a": 4.281, "c": 3.066}, "sites": [["Ru", "2e", 0, 0.5, 0.5], ["Ti", "1a", 0, 0, 0], ["Al", "1c", 0.5, 0.5, 0]]}}, "values": {"formation_energy_eV_per_atom": -0.827, "energy_above_hull_meV_per_atom": 0, "cohesive_energy_eV_per_atom": 6.04, "band_gap_eV": 0.0, "states_at_fermi_level_per_eV_per_atom": 0.58, "unenhanced_sommerfeld_coefficient_mJ_per_K2_per_mol_of_atoms": 1.36, "density_g_per_cm3": 8.33, "volume_Å3_per_atom": 13.8, "magnetic_order": "none", "dimensions_of_bonding": 3, "is_polar": false, "nearest_neighbours_Å": {"Ru–Al": 2.62, "Ru–Ti": 2.62}, "neighbours": {"Ru": "4 Ti at 2.62 Å, 4 Al at 2.62 Å and 6 Ru (4 at 3.01 and 2 at 3.05 Å)", "Ti": "8 Ru at 2.62 Å, 4 Al at 3.01 Å and 2 Ti at 3.05 Å", "Al": "8 Ru at 2.62 Å, 4 Ti at 3.01 Å and 2 Al at 3.05 Å"}, "lowest_mixture_of_other_formulas": [{"formula": "TiRu4Al3", "space_group": "I4/mmm", "share_of_atoms": 0.5, "formation_energy_eV_per_atom": -0.787, "structure_is_from": "Alexandria"}, {"formula": "Ti3Ru4Al", "space_group": "I4/mmm", "share_of_atoms": 0.5, "formation_energy_eV_per_atom": -0.865, "structure_is_by_analogy": true}], "energy_above_that_mixture_meV_per_atom": -1}, "notes_on_the_results": {"notes": ["Another structure of this formula, one from the Materials Project in space group Fm-3m, lies 2 meV per atom below the crystal, which counts as a tie, and has nearly the same volume.", "No lower state came from starting with parallel spins."]}, "run_times": {"relaxation_and_ground_state": ["The learned potential PET-MAD, first guess at the structure, which DFT may not use (4 atoms): 13 s on 4 vCPUs (AMD EPYC).", "r²SCAN single point, 4 runs (4 atoms): from 6 s (160 k-points, spin-polarised) to 8 s (512 k-points, spin-polarised, light settings) on 4 vCPUs (Intel Xeon), summing to 29 s.", "r²SCAN relaxation (4 atoms, 648 k-points, 5 steps): 12 s on 4 vCPUs (Intel Xeon).", "r²SCAN relaxation (4 atoms, 3,630 k-points, 6 steps): 6 s on 16 vCPUs (AMD EPYC).", "r²SCAN single point with band energies (4 atoms, 784 k-points, bands at 354 k-points): 14 s on 4 vCPUs (Intel Xeon).", "Together these used 6.1 vCPU-minutes."]}}